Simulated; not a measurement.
{"step": "Pt(MeCp)(CH3)2* → Pt(CH3)2* + (MeCp)*", "abbreviations": {"MeCp": "methylcyclopentadienyl, C6H7"}, "face": "PtSi(011)", "about": "Part of a network of reactions for the thermal atomic layer deposition of PtSi on itself. The slab was cut from the crystal at rev-vdW-DF2's lattice (a = 5.657, b = 3.626, c = 5.967 Å), and is 8.2 Å thick, with its lowest 50% of atoms held and Si outermost. In rev-vdW-DF2 it had the lowest surface energy of 37 endings of 9 low-index faces that aren't polar, each in its smallest cell, at chemical potentials midway between those of the film's equilibria with its two neighbouring solids. In rev-vdW-DF2's tests of this slab with Cl, CO and an adatom, a finer k-mesh than the energies' moved an energy of adsorption by up to 0.02 eV (1.4%), and more held layers by 0.11 eV (9.7%), where the percentages are of those energies' mean size.", "method": "Plane-wave PAW DFT in our DFT code. rev-vdW-DF2 made the structures and vibrations, from starts that learned potentials proposed, and r²SCAN+rVV10, optB88-vdW and RPBE are single points on those structures. optB88-vdW is close kin to rev-vdW-DF2, so their agreement shows little, and RPBE has no dispersion, so it binds large fragments too weakly. A star marks what is adsorbed. Each fragment is alone in its cell on a clean face, where a film that grows is crowded and rough. Energies are electronic, with no zero-point energy unless they say so. The slab is Pt48Si48, with its lowest 48 atoms held, in a cell of 1.58 nm² by 25 Å, with a dipole correction. Its k-mesh is 2×2 shifted for structures and 2×2 shifted for energies, which are extrapolated from a Gaussian smearing of 0.2 eV. Each energy had a search for lower electronic states. rev-vdW-DF2's also tested for a magnet, and the other methods have spin only where it found one. Wavenumbers are with the slab held still, so by the reduced mass the stretch of a bond to one of its atoms is too low, by up to about half where that atom is much the lighter. Reactants and products are each at their lowest found, and apart, from runs that aren't among those timed here. Atoms count as bonded within 1.22 times the sum of their covalent radii plus 0.1 Å, and hollows of different stacking aren't told apart.", "search": "The learned potential PET-MAD began 32 scans, and refined the lowest, which it also tried at 24 other places. Another learned potential climbed from 32 copies of the lowest tops. A second search began from a low pose of Pt(MeCp)(CH3)2* that DFT had relaxed. DFT tried 2 of the lowest paths, and a lower one may exist. Moves between sites and conformers are taken to be faster than the step. One calculator jumped between all these structures, which is the likely cause of any warning on its trajectory's energy.", "known_errors": ["Against 15 barriers of small molecules on Ru, Rh, Ir and NiAl, derived from measurements (three are those of functionals that match molecular beams, one of them RPBE), the mean absolute error was 0.41 eV (46% of the mean size) in rev-vdW-DF2, 0.50 (55%) in r²SCAN+rVV10, 0.35 (39%) in optB88-vdW and 0.16 (18%) in RPBE. On average rev-vdW-DF2 put the 7 from the gas 0.56 eV (77%) too low, the 5 splittings on the surface 0.29 eV (31%) too low and the 3 recombinations 0.28 eV (22%) too high. In rev-vdW-DF2, 29 differences between them of over 0.2 eV (0.87 on average) were 58% off, and 86% had the right sign. So rev-vdW-DF2 missed our pass mark (0.2 eV and 25%, with differences under 50% off and 85% right in sign). RPBE met it. Trends between faces are barely tested. No measured case had a halogen, a precursor or a large ligand, or was on Mo or a silicide.", "In all 26 whole reactions that were checked against tabulated enthalpies (of metal halides, carbonyls and RuO₄), all four methods put the way from the gaseous precursor to the film too far uphill, by a mean 1.6 to 1.9 eV a molecule (47% to 57% of the mean size). Their spread doesn't show this error, and how it's shared among the steps is unknown.", "A random 162 steps were searched again on PET-MAD alone, about three times as hard and from another seed. In rev-vdW-DF2 its top was over 0.1 eV lower (about 14% of a typical barrier) in 24, and that much higher in 11. Only 10 of the lower ones were converged saddles that lead to the products, and those were at most 0.5 eV lower.", "As a test of the program alone, VASP made r²SCAN+rVV10 single points on the same structures for 1099 steps of smaller fragments without spin. Its barriers differed from our DFT code's by a mean 0.004 eV (0.6% of their mean size), and by at most 0.03."], "outcome": "The top is a saddle that was converged on DFT's forces, with a negative curvature along its mode. DFT relaxations from its two sides gave the structures before and after it. Those could stop at 0.05 eV/Å, so either may be a shelf and no true minimum.", "top_above_the_reactants_eV": {"rev-vdW-DF2": 0.31, "r²SCAN+rVV10": 0.35, "optB88-vdW": 0.33, "RPBE": 0.32, "range": "0.04 eV, 12% of their mean size (0.04 eV without RPBE)"}, "reaction_energy_eV": {"rev-vdW-DF2": -0.61, "r²SCAN+rVV10": -0.74, "optB88-vdW": -0.54, "RPBE": -1.12, "range": "0.58 eV, 77% of their mean size (0.20 eV without RPBE)", "signs": "agree"}, "rates": {"about": "By transition-state theory, at kT/h over the highest in free energy of the top and the two sides, with no tunnelling, diffusion or count of equivalent paths. Where two fragments meet, a constant is per site, and is to be multiplied by both coverages. The adsorbate's atoms vibrate harmonically on a rigid slab, with imaginary modes and those under 50 cm⁻¹ raised to that, which understates the entropy of what is loosely bound.", "°C": [200, 300, 400], "forward": {"rev-vdW-DF2_zero_point_change_to_the_top_eV": -0.05, "rev-vdW-DF2_prefactor_over_the_top_at_300_°C_per_s": "6.2e+12", "log10_rate_constant_per_s": {"rev-vdW-DF2": [10.0, 10.5, 10.9], "r²SCAN+rVV10": [9.6, 10.2, 10.6], "optB88-vdW": [9.8, 10.4, 10.8], "RPBE": [9.8, 10.4, 10.8], "range": [0.4, 0.3, 0.3], "range_without_RPBE": [0.4, 0.3, 0.3]}}, "backward": {"rev-vdW-DF2_zero_point_change_to_the_top_eV": 0.0, "rev-vdW-DF2_prefactor_over_the_top_at_300_°C_per_s": "6.0e+11", "log10_rate_constant_per_s": {"rev-vdW-DF2": [1.9, 3.6, 4.8], "r²SCAN+rVV10": [0.2, 2.2, 3.6], "optB88-vdW": [2.5, 4.1, 5.3], "RPBE": [-3.6, -0.9, 1.0], "range": [6.1, 5.0, 4.3], "range_without_RPBE": [2.3, 1.9, 1.7]}}}, "in_rev-vdW-DF2": {"apart": {"Pt(MeCp)(CH3)2*": "Pt to 2 Pt and 1 Si; C to 1 Si (×2)", "Pt(CH3)2*": "Pt to 2 Pt and 2 Si", "(MeCp)*": "C to 1 Si (×2); C to 1 Pt"}, "along_the_path": {"before": {"eV_against_the_top_on_the_structures_mesh": -0.31, "parting_Pt1–C19_Å": 2.18, "bonded": "Pt to 2 Pt and 1 Si; C to 1 Si (×2)"}, "top": {"eV_against_the_top_on_the_structures_mesh": 0.0, "parting_Pt1–C19_Å": 2.76, "bonded": "Pt to 3 Pt and 2 Si; C to 1 Si (×2)"}, "after": {"eV_against_the_top_on_the_structures_mesh": -0.26, "parting_Pt1–C19_Å": 3.5, "bonded": "Pt to 3 Pt and 2 Si; C to 1 Si (×2)"}}, "at_the_top": {"bonds_to_the_slab_Å": {"Pt1–Si(s)": [2.35, 2.92], "Pt1–Pt(s)": [2.91, 2.93, 3.04], "C17–Si(s)": [2.01], "C21–Si(s)": [1.99]}, "own_bonds_Å": {"Pt1–C2": 2.09, "Pt1–C6": 2.09, "C10–C14": 1.48, "C14–C15": 1.36, "C15–C17": 1.5, "C17–C19": 1.49, "C14–C21": 1.5, "C19–C21": 1.48}, "bader_charge_e": -1.24, "bader_charges_e": {"Pt1": -0.15, "C2": -0.09, "C6": -0.1, "C10": 0.02, "C14": -0.02, "C15": -0.06, "C17": -0.49, "C19": -0.1, "C21": -0.52}, "work_function_eV": {"clean": 5.07, "with_it": 4.44}, "d_band_centre_of_the_bonded_atoms_when_clean_eV": -3.44, "largest_move_of_a_slab_atom_Å": 0.13, "wavenumbers_cm-1": "155i 59 73 89 96 100 107 130 139 155 173 178 198 223 249 287 333 399 423 505 513 584 600 646 747 782 798 801 807 835 870 904 931 972 984 997 1020 1025 1129 1185 1207 1211 1224 1254 1287 1361 1393 1400 1410 1411 1418 1421 1575 2906 2933 2938 2953 2969 2993 3011 3023 3024 3034 3052 3095 3149", "structure_Å": "Pt1 0.00 0.00 0.95; C2 -1.37 -0.67 2.39; H3 -1.57 -1.72 2.17; H4 -2.31 -0.10 2.34; H5 -0.93 -0.55 3.39; C6 0.74 1.23 2.47; H7 1.37 2.00 2.00; H8 -0.08 1.70 3.02; H9 1.34 0.61 3.15; C10 4.84 -3.61 2.43; H11 5.05 -4.69 2.51; H12 5.18 -3.11 3.35; H13 5.46 -3.20 1.61; C14 3.40 -3.34 2.19; C15 2.37 -4.23 2.16; H16 2.48 -5.31 2.25; C17 1.06 -3.55 1.91; H18 0.20 -3.88 2.52; C19 1.41 -2.10 2.05; H20 0.87 -1.50 2.78; C21 2.88 -1.96 1.93; H22 3.33 -1.14 2.51; Si(s) 0.10 0.36 -1.95; Pt(s) 0.92 -1.82 -1.15; Pt(s) 2.36 0.65 -0.86; Pt(s) -1.89 -0.91 -1.07; Si(s) -1.56 1.43 -0.08; Si(s) 0.72 -4.02 -0.01; Si(s) 3.14 -1.52 0.01"}}, "doubts": ["Some of these results are doubtful; see the notes after them."], "notes_on_the_results": {"doubts": ["Pt(CH3)2* has a pose 0.10 eV lower in rev-vdW-DF2 that counts as broken, though its Pt–C distance is only 2.73 Å, so its energy depends on where a bond is taken to end."]}, "run_times": ["a search for a fragment's poses with the learned potential PET-MAD (118 atoms): 1,176 s on 16 vCPUs (AMD EPYC).", "a search for a step's saddles with the learned potential PET-MAD, 2 runs (118 atoms): 1,527 to 2,474 s each on 16 vCPUs (AMD EPYC, Intel Xeon).", "rev-vdW-DF2 search for a saddle and its ends in our DFT code, with the learned potential PET-MAD choosing the steps, 2 runs (118 atoms): 721 to 1,849 s each on 16 vCPUs (AMD EPYC, Intel Xeon).", "rev-vdW-DF2 relaxation of a slab in our DFT code (96 atoms): 43 s on 16 vCPUs (AMD EPYC).", "rev-vdW-DF2 single point on a slab in our DFT code, with a search for lower electronic states, 3 runs (96 to 118 atoms): 25 to 317 s each on 16 vCPUs (AMD EPYC).", "r²SCAN+rVV10 single point on a slab in our DFT code, with a search for lower electronic states, 2 runs (96 to 118 atoms): 137 to 448 s each on 16 vCPUs (AMD EPYC, Intel Xeon).", "optB88-vdW single point on a slab in our DFT code, with a search for lower electronic states, 2 runs (96 to 118 atoms): 42 to 82 s each on 16 vCPUs (AMD EPYC).", "RPBE single point on a slab in our DFT code, with a search for lower electronic states, 2 runs (96 to 118 atoms): 25 to 53 s each on 16 vCPUs (AMD EPYC).", "searches for saddles and their ends with a learned potential, and not DFT (118 atoms): 12 s on one shared H100.", "rev-vdW-DF2 force constants of an adsorbate by finite differences in our DFT code, 4 runs (118 atoms): 999 to 1,588 s each on 16 vCPUs (Intel Xeon)."]}